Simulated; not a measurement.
{"formula": "PtGe2", "space_group": "Pnnm", "property": "lattice thermal conductivity", "of": {"temperature_K": 600}, "method": {"name": "the phonons' Boltzmann equation with three-phonon, four-phonon and isotope scattering but none by electrons, and wave-like tunnelling between branches, on forces from r²SCAN", "program": "The DFT code, phono3py 4.13 and FourPhonon 1.3, with our own scripts for the force constants", "known_error": "In our test on six metals, against the lattice's part in published calculations that have the electrons' scattering, three came within 15% and three were about 2 to 4 times too high, and four carbides and nitrides that we checked for their high values were 4 to 9 times too high."}, "notes": ["The conductivity is a mean over directions, for the perfect lattice as it is at 0 K, whether or not that survives to this temperature.", "The force constants were fitted to the forces in 156 randomly displaced supercells, without the long-range forces of Born charges, which need a gap.", "In r²SCAN the crystal has no gap, or one of under 0.1 eV. Heat that electrons carry, which is most of a good metal's, is left out, and so is their scattering of phonons. In our test, InAs, InSb and black phosphorus, whose calculated gaps are under 0.1 eV, came within 13% of their measured conductivities. Cu, TiC and θ-TaN came within 15% of the lattice's part in published calculations that have that scattering, but W was 4 times as high. Al was about 2 to 3.5 times as high as published even without it. TiN, HfN, TaC and NbC, which were checked for their high values, were 4 to 9 times as high as published lattice parts.", "The strongest bonds set the cubic forces' share, which says little of a loosely held atom.", "The carriers' medians are weighted by the heat that each mode carries, and that of the free path needn't be the product of the other two. These medians follow whichever modes still carry the heat, so more scattering can raise them.", "The carriers' speed along a direction is only its part that way, and the figures that name no direction are of the mean.", "Branches are counted from the lowest at each wavevector.", "The phonons' mesh has 2,079 wavevectors, and a listed mode's share of the heat is that of all its equivalent wavevectors together. The modes nearest Γ also stand for the longer waves that the mesh misses, so their shares, and those of the lowest frequencies, depend on the mesh.", "Tunnelling between branches is in the conductivity, and is left out of the shares of the heat and of the medians. Tunnelling isn't calculated again for any figure in grains, with one isotope or without four-phonon scattering.", "The grains' walls are taken to scatter every phonon.", "The heat capacity and the diffusivity too are the vibrations' alone.", "The supercells' electrons are smeared by 0.2 eV, which weakens any anomaly that comes from the Fermi surface.", "Wavevectors q are in the reciprocal axes of the conventional cell.", "The values leave out spin–orbit coupling."], "caution": "Some of these results are doubtful; see the notes after them.", "structure": {"cell": {"a": 5.763, "b": 6.227, "c": 2.962}, "sites": [["Pt", "2a", 0, 0, 0], ["Ge", "4g", 0.168, 0.3732, 0]], "relaxed_in": "r²SCAN", "starting_structure": "a measured one from the Crystallography Open Database"}, "values": {"conductivity_W_per_m_K": 3.3, "conductivity_by_axis_W_per_m_K": {"a": 3.7, "b": 4.3, "c": 1.9}, "isotopically_pure_conductivity_W_per_m_K": 3.3, "conductivity_in_100_nm_grains_W_per_m_K": 2.3, "lattice_thermal_diffusivity_mm2_per_s": 1.4, "isochoric_heat_capacity_MJ_per_m3_K": 2.31, "heat_carriers": {"median_free_path_nm": 31, "median_speed_km_per_s": 2.4, "median_lifetime_ps": 12, "percent_of_heat_capacity_that_carries_half_the_heat": 0.74}, "heat_carriers_along_the_best_direction": {"median_speed_km_per_s": 2.0, "median_lifetime_ps": 13, "percent_of_heat_capacity_that_carries_half_the_heat": 0.39}, "heat_carriers_along_the_worst_direction": {"median_speed_km_per_s": 1.5, "median_lifetime_ps": 5.1, "percent_of_heat_capacity_that_carries_half_the_heat": 1.4}, "frequency_below_which_heat_is_carried_cm-1": {"50%": 51, "90%": 111}, "percent_of_heat_by_frequency_cm-1": {"0 to 20": 14, "20 to 40": 25, "40 to 60": 23, "60 to 80": 20, "80 to 100": 6, "100 to 120": 3, "120 to 140": 3, "140 to 160": 3, "over 160": 3}, "percent_of_heat_by_branch": {"1": 15, "2": 34, "3": 29, "4": 7, "5": 3, "6": 1, "7 to 18": 10}, "modes_that_carry_the_most_heat": [{"branch": 2, "at": "q = (1/11, 1/9, 0)", "equivalent_wavevectors": 4, "frequency_cm-1": 20, "speed_km_per_s": 2.5, "lifetime_ps": 150, "percent_of_heat": 3.6}, {"branch": 3, "at": "q = (0, 1/9, 0)", "equivalent_wavevectors": 2, "frequency_cm-1": 29, "speed_km_per_s": 4.7, "lifetime_ps": 64, "percent_of_heat": 3.4}, {"branch": 3, "at": "q = (1/11, 0, 0)", "equivalent_wavevectors": 2, "frequency_cm-1": 25, "speed_km_per_s": 4.6, "lifetime_ps": 67, "percent_of_heat": 2.9}, {"branch": 3, "at": "q = (1/11, 1/9, 1/21)", "equivalent_wavevectors": 8, "frequency_cm-1": 45, "speed_km_per_s": 4.5, "lifetime_ps": 18, "percent_of_heat": 2.4}, {"branch": 3, "at": "q = (0, 1/9, 1/21)", "equivalent_wavevectors": 4, "frequency_cm-1": 34, "speed_km_per_s": 4.3, "lifetime_ps": 29, "percent_of_heat": 2.1}, {"branch": 2, "at": "q = (1/11, 1/9, 1/21)", "equivalent_wavevectors": 8, "frequency_cm-1": 24, "speed_km_per_s": 2.5, "lifetime_ps": 39, "percent_of_heat": 1.6}, {"branch": 3, "at": "q = (1/11, 1/9, 0)", "equivalent_wavevectors": 4, "frequency_cm-1": 39, "speed_km_per_s": 4.8, "lifetime_ps": 18, "percent_of_heat": 1.6}, {"branch": 1, "at": "q = (1/11, 1/9, 0)", "equivalent_wavevectors": 4, "frequency_cm-1": 18, "speed_km_per_s": 2.6, "lifetime_ps": 55, "percent_of_heat": 1.4}], "heat_capacity_weighted_anharmonic_linewidth_percent_of_frequency": 4.3, "cubic_forces_at_classical_thermal_displacements_percent_of_harmonic": 28, "four_phonon_percent_of_heat_carrying_phonons_scattering": 12, "tunnelling_percent_of_conductivity": 3}, "ground_state": {"method": "r²SCAN", "program": "dft", "energy_above_hull_meV_per_atom": 16, "magnetic_order": "none"}, "notes_on_the_results": {"notes": ["Its phonons live so long that scattering by electrons, which is left out, may well dominate. So the conductivity may be several times too high, and fall too fast with temperature.", "The conductivity would be 14% higher without four-phonon scattering, and 1% lower in the relaxation-time approximation.", "Our own correction for the longest sound waves, which phono3py's mesh samples poorly, gives 11% of the conductivity.", "At 600 K its phonons are strongly damped. Heat then also shifts their frequencies, which is left out, and can change the value by a third or more.", "A separate calculation of its harmonic spectrum, by frozen waves, found no imaginary mode at its own wavevectors.", "The remaining notes are on the crystal's structure and ground state.", "Learned potentials relaxed some other structures of this formula and put them higher, and DFT didn't calculate them, so one may still be lower."]}, "run_times": {"this_property": ["Drawing of randomly displaced supercells: 1 s on 4 vCPUs (AMD EPYC).", "r²SCAN single point, 148 runs: from 7 s (18 atoms, 54 k-points) to 35 s (30 atoms, 80 k-points) on 16 vCPUs (AMD EPYC), summing to 40 min.", "r²SCAN single point, 12 runs: from 24 s (18 atoms, 48 k-points) to 31 s (24 atoms, 3×3×3 k-mesh) on 4 vCPUs (AMD EPYC), summing to 5.7 min.", "phono3py and FourPhonon, phonon Boltzmann transport with three-phonon scattering and randomly sampled four-phonon processes, after a fit of force constants to given forces (6 atoms, 2,079 three-phonon q-points): 5.5 min on 16 vCPUs (Intel Xeon).", "Together these used 13 vCPU-hours."]}}